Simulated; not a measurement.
{"formula": "Cd4Te3S", "space_group": "Pmm2", "property": "point defect", "of": {"defect": "S on Cd's site", "site": ["Cd", "1a", 0, 0, 0]}, "method": {"name": "HSE06 supercell at one k-point, with the atoms held where r²SCAN+rVV10 left them after a search in PBEsol, and corrected for its size", "program": "VASP 6.6.1, with our DFT code for the band gap and the permittivities, and pydefect 0.10.1 for the correction", "known_error": "This sort of defect wasn't checked systematically, but donors' levels deeper than 0.1 eV were 0.3 eV from measured ones on average, and anion vacancies' 0.5 eV."}, "notes": ["Charges from +4 to −2 were calculated, in a supercell of 48 atoms whose images lie 11.0 Å apart. There, at one mean-value k-point, away from Γ, VASP relaxed 31 defect structures with PBEsol, and then, with r²SCAN+rVV10, the best at each charge that the defect held. A relaxation stops, often at its first step in the second functional, once it is predicted to gain under 4 meV more in the first or 8 meV in the second, and that gain is counted. One that runs out of steps may have up to 50 meV left. The size correction (after Kumagai and Oba) uses a static permittivity of 10.3 to 10.6 by axis. Of three sites it is on the one that is lowest at a charge of +4, by 0.32 and 0.41 eV in PBEsol. Its other charges were started only there, and on another site its levels may differ.", "The remaining notes are on the crystal's structure and ground state.", "Without spin–orbit coupling, a narrow gap in r²SCAN+rVV10 of a compound of Sb, Te, Hg or Tl can be too wide as well as too narrow.", "With spin–orbit coupling a gap in r²SCAN+rVV10 is usually too narrow, so it needn't be nearer the real one than the gap without."], "caution": "Some of these results are doubtful; see the notes after them.", "values": {"host_band_gap_eV": 1.35, "stable_charges": [1, 0, -2], "transition_levels": [{"charges": "+1/0", "above_valence_band_eV": 0.2, "below_conduction_band_eV": 1.15}, {"charges": "0/-2", "above_valence_band_eV": 1.14, "below_conduction_band_eV": 0.21}]}, "structure": {"cell": {"a": 4.493, "b": 9.017, "c": 6.305}, "sites": [["Cd", "1a", 0, 0, 0], ["Cd", "1b", 0, 0.5, 0.0561], ["Cd", "2h", 0.5, 0.2697, 0.4989], ["Te", "1c", 0.5, 0, 0.2673], ["Te", "2g", 0, 0.2628, 0.7653], ["S", "1d", 0.5, 0.5, 0.2623]], "relaxed_in": "r²SCAN+rVV10", "starting_structure": "a calculated one, made by putting other elements into a structure from the Materials Project or the Crystallography Open Database and relaxing it with the learned potential PET-OMat"}, "ground_state": {"method": "r²SCAN+rVV10", "program": "our DFT code", "energy_above_hull_meV_per_atom": 21, "magnetic_order": "none"}, "notes_on_the_results": {"notes": ["VASP then ran HSE06 on five of the defect's structures and on the perfect cell, with the atoms held. Those are the states that were stable in r²SCAN or might become so, and the hybrid hasn't tested any other charge. The valence-band top is the perfect cell's highest level, moved by r²SCAN's step from its k-point to the true top, and the gap of 1.3 eV is HSE06's by our DFT code. These values leave out spin–orbit coupling, which narrows the ground state's gap by 0.18 eV.", "As the Fermi level rises through the gap, the defect's charge goes from +1 to 0, then −2. (+1/0) lies 0.20 eV above the valence-band top and 1.15 eV below the conduction-band bottom. (0/−2) lies 1.14 eV above the valence-band top and 0.21 eV below the conduction-band bottom. It takes more than one electron at once (negative U), and there the charge −1 lies 0.15 eV higher.", "Counting from the valence-band top, the study from r²SCAN+rVV10's energies, in the same gap, has (+1/0) at 0.19 eV; (0/−2) at 1.06 eV.", "At a charge of +1, with one unpaired electron and 82% of the atoms' spin on two Te and one S, it has 3 Te at 2.59 to 2.78 Å, where Cd had 4 Te at 2.80 Å (of which 1 Te is now 3.21 Å away), and lies 0.5 Å off the site. At a charge of 0, it has 3 Te at 2.58 to 2.80 Å, where Cd had 4 Te at 2.80 Å (of which 1 Te is now 3.54 Å away), and lies 1.1 Å off the site. At a charge of −2, it has 1 Te at 2.39 Å and 1 Cd at 2.50 Å, where Cd had 4 Te at 2.80 Å (of which 3 Te are now 3.38 to 4.18 Å away), and lies 2.1 Å off the site, and one Te atom has moved 1.1 Å away from the defect's site.", "That near the conduction-band bottom, and at so high a charge, (0/−2) may not lie in the gap at all, given the error of the correction for the cell's size.", "At a charge of −2 it has moved so far that it is really an interstitial beside a vacancy. Only the nearest neighbours are listed, so longer bonds may be left out.", "The remaining notes are on the crystal's structure and ground state.", "Another structure of this formula, one from Alexandria in space group Pmn2_1, lies 7 meV per atom below the crystal."]}, "run_times": {"this_property": ["Our DFT code, r²SCAN single point, 2 runs (8 atoms): 12 s (140 k-points) and 21 s (36 k-points) on 4 vCPUs (AMD EPYC).", "Our DFT code, r²SCAN single point with band energies, 4 runs (8 atoms): from 11 s (96 k-points, bands at 4 k-points) to 65 s (96 k-points, bands at 108 k-points) on 4 vCPUs, summing to 2.3 min.", "Our DFT code, HSE06 single point (8 atoms, 72 k-points): 81 s on 16 vCPUs (AMD EPYC).", "Our DFT code, r²SCAN DFPT Γ-point phonons, permittivity and Born charges with their ground state (8 atoms, 96 k-points, 350-point k-mesh for the density and further k-points of its own for the field's response): 9.9 min on 4 vCPUs (Intel Xeon Platinum 8488C).", "pydefect, finite-size charge corrections, 33 runs: 2 s each on 4 vCPUs (AMD EPYC), summing to 66 s.", "Its runs, timed or not, include those on the perfect crystal, and the semilocal search for the defect's structures."]}}